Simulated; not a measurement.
{"formula": "NiSc2B4O10", "space_group": "P2_1/c", "property": "effective masses", "method": {"name": "r²SCAN+U without spin–orbit coupling or phonons, as the bare bands' conductivity masses, averaged over each edge's carriers at 300 K", "program": "The DFT code and BoltzTraP2 26.3.1"}, "notes": ["A carrier's mass is the harmonic mean over directions.", "The distance to the next band is the least at one k-point, among the states within 0.1 eV of the edge.", "A density-of-states mass is that of one band with both spins which would hold as many carriers.", "The moments are held in their order, which a real crystal may have lost at 300 K. Another order, even of nearly the same energy, can halve or double a heavy mass.", "These masses can depend strongly on the U, and with the same U two codes differed by a quarter in one of our tests. Real carriers in such a crystal may hop as small polarons, which are left out.", "Coordinates of k are in the reciprocal axes of the conventional cell.", "The remaining notes are on the crystal's structure and ground state.", "In our tests on oxides of divalent Mn or Ni, the gap in r²SCAN with a U was mostly too narrow, by up to 1.8 eV.", "r²SCAN+U can choose the wrong magnetic order, or give one to a crystal that really has none."], "caution": "Some of these results are doubtful; see the notes after them.", "values": {"electron_mass_mₑ": 9.7, "electron_masses_by_direction_mₑ": {"at 26° from [101]": 5.3, "at 13° from [10−1]": 14, "along b": 21}, "electron_density_of_states_mass_mₑ": 6.1, "effective_density_of_conduction_states_at_300_K_per_cm3": 3.8e+20, "conduction_bottom_at": "Γ", "distance_to_the_next_conduction_band_of_its_spin_eV": 0.0, "distance_to_the_conduction_bottom_of_the_other_spin_eV": 0.26, "hole_mass_mₑ": 5.3, "hole_masses_by_direction_mₑ": {"at 4° from [101]": 3.1, "along b": 7.6, "at 29° from a": 9.2}, "hole_density_of_states_mass_mₑ": 3.3, "effective_density_of_valence_states_at_300_K_per_cm3": 1.5e+20, "valence_top_at": "zone-boundary point k = (0.5, 0, 0)", "distance_to_the_next_valence_band_of_its_spin_eV": 0.0, "distance_to_the_valence_top_of_the_other_spin_eV": 0.64}, "structure": {"cell": {"a": 4.402, "b": 7.004, "c": 9.156, "beta": 90.37}, "sites": [["Ni", "2a", 0, 0, 0], ["Sc", "4e", 0.0013, 0.0944, 0.3392], ["B", "4e", 0.462, 0.5935, 0.6681], ["B", "4e", 0.472, 0.2293, 0.58], ["O", "4e", 0.217, 0.0939, 0.8261], ["O", "4e", 0.2391, 0.1009, 0.5331], ["O", "4e", 0.317, 0.0986, 0.1451], ["O", "4e", 0.3185, 0.6616, 0.8041], ["O", "4e", 0.3325, 0.7121, 0.5459]], "relaxed_in": "r²SCAN+U (U = 2.4 eV on Ni)", "starting_structure": "a guess, made by putting other elements into another crystal's structure, and relaxing or resizing it with learned potentials"}, "ground_state": {"method": "r²SCAN+U", "program": "dft", "energy_above_hull_meV_per_atom": 0, "magnetic_order": "ferromagnetic", "kind_of_order_is_decided_in_this_method": false}, "notes_on_the_results": {"notes": ["The remaining notes are on the crystal's structure and ground state.", "The magnetic order is undecided, since the lowest states are too close to rank with confidence.", "The gap depends on the order: in r²SCAN+U and on the same k-points, another state, with opposed spins and no net moment, has a gap that is 0.13 eV wider."], "on_the_method": {"known_error": "We have no test on magnets or on bands as narrow as its electrons' and holes', whose masses depend strongly on the functional and the U, and whose real carriers often hop as small polarons."}}, "run_times": {"this_property": ["r²SCAN+U single point with band energies, 5 runs (34 atoms, 144 k-points, spin-polarised): from 27 s (bands at 63 k-points) to 74 s (bands at 294 k-points) on 16 vCPUs (AMD EPYC), summing to 4.4 min.", "BoltzTraP2, band interpolation and Boltzmann transport (34 atoms, 12 bands, 549 irreducible k-points): 9 s on 4 vCPUs (Intel Xeon).", "Together these used 70 vCPU-minutes."]}}